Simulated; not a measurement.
{"formula": "MgZnS2", "space_group": "P-4m2", "property": "Seebeck coefficient against doping and temperature", "of": {"carriers": "electrons"}, "method": {"name": "Boltzmann equation at a constant relaxation time, on HSE06's bands with spin–orbit coupling, as our own script fitted them to its levels and r²SCAN's", "program": "The DFT code and BoltzTraP2 26.3.1"}, "notes": ["BoltzTraP2 interpolated the bands from 245 k-points that symmetry leaves distinct, and misses further points near the edges by about 1 meV.", "Each mass is that of one parabolic band with as many electrons and the same conductivity or Seebeck coefficient.", "The values without an axis are for grains of all orientations side by side.", "While one sign of carrier conducts, the coefficient depends on how the relaxation time changes with energy, and not on its length. The second set of values has scattering in proportion to the density of states, which in doped crystals missed measurements by more, nearly always falling short, and sometimes had the wrong sign.", "The highest power factor is sought among the dopings of 10¹⁷ to 10²¹ per cm³ that give the coefficient the carriers' own sign, and leave the Fermi level within 0.5 eV of the gap.", "Doping only moves the Fermi level in the static crystal's bands, which is crude at 10²¹ per cm³. Phonon drag and polarons are left out, and whether the crystal can be so doped or so heated isn't calculated.", "The remaining notes are on the crystal's structure and ground state.", "The gap in r²SCAN is typically 20 to 30% too narrow, by our tests."], "caution": "Some of these results are doubtful; see the notes after them.", "structure": {"cell": {"a": 3.901, "c": 5.545}, "sites": [["Mg", "1a", 0, 0, 0], ["Zn", "1c", 0.5, 0.5, 0.5], ["S", "2g", 0, 0.5, 0.2626]], "relaxed_in": "r²SCAN", "starting_structure": "a calculated one from the Materials Project"}, "values": {"net_doping_per_cm3": [1e+18, 1e+19, 1e+20, 1e+21], "seebeck_coefficient_microvolt_per_K": {"300 K": [-307, -131, -35, null], "600 K": [-398, -208, -68, null], "900 K": [-452, -259, -100, null]}, "seebeck_coefficient_with_scattering_by_density_of_states_microvolt_per_K": {"300 K": [-258, -94, -16, null], "600 K": [-346, -161, -35, null], "900 K": [-397, -206, -54, null]}, "seebeck_coefficient_by_axis_microvolt_per_K": {"a": {"300 K": [-307, -131, -34, null], "600 K": [-397, -208, -68, null], "900 K": [-452, -258, -99, null]}, "c": {"300 K": [-308, -132, -35, null], "600 K": [-398, -208, -69, null], "900 K": [-453, -260, -100, null]}}, "conductivity_over_relaxation_time_1e18_per_ohm_m_s": {"300 K": [0.12, 1.1, 9.8, null], "600 K": [0.11, 1.1, 9.6, null], "900 K": [0.11, 1.1, 9.3, null]}, "conductivity_over_relaxation_time_by_axis_1e18_per_ohm_m_s": {"a": {"300 K": [0.12, 1.2, 9.9, null], "600 K": [0.11, 1.1, 9.7, null], "900 K": [0.11, 1.1, 9.5, null]}, "c": {"300 K": [0.11, 1.1, 9.5, null], "600 K": [0.11, 1.1, 9.4, null], "900 K": [0.1, 1.0, 9.1, null]}}, "fermi_level_above_the_conduction_band_bottom_eV": {"300 K": [-0.02, 0.06, 0.3, null], "600 K": [-0.11, 0.03, 0.29, null], "900 K": [-0.21, -0.02, 0.28, null]}, "conductivity_mass_in_electron_masses": {"300 K": [0.24, 0.25, 0.29, null], "600 K": [0.25, 0.26, 0.29, null], "900 K": [0.26, 0.27, 0.3, null]}, "seebeck_mass_in_electron_masses": {"300 K": [0.23, 0.24, 0.25, null], "600 K": [0.24, 0.24, 0.25, null], "900 K": [0.24, 0.24, 0.26, null]}, "highest_power_factor_over_relaxation_time_1e10_W_per_m_K2_s": {"300 K": 2.0, "600 K": 5.4, "900 K": 9.7}, "doping_at_that_power_factor_per_cm3": {"300 K": 1e+19, "600 K": 3e+19, "900 K": 5e+19}, "seebeck_coefficient_at_that_power_factor_microvolt_per_K": {"300 K": -131, "600 K": -134, "900 K": -135}, "gap_of_these_bands_eV": 3.78}, "ground_state": {"method": "r²SCAN", "program": "dft", "energy_above_hull_meV_per_atom": 31, "magnetic_order": "none"}, "notes_on_the_results": {"notes": ["The bands are r²SCAN's, corrected by a fit to HSE06's own levels at 63 k-points. Near the edges the fit misses a point that is left out of it by about 2 meV, on average.", "The bands have a gap of 3.78 eV, against a gap of 3.20 eV in r²SCAN with spin–orbit coupling.", "Within 0.3 eV of their bottom, the conduction bands have minima at Γ (one valley).", "A null Seebeck coefficient at one doping is where the Fermi level would lie over 0.5 eV beyond the gap, which wasn't calculated."], "on_the_method": {"known_error": "In our only tests with gaps over 1 eV in r²SCAN, on three oxides and TiCoSb, whose gaps reach 2.2 eV, it fell short of all 14 measured coefficients, typically by a third."}}, "run_times": {"this_property": ["r²SCAN+SOC single point with band energies, 4 runs (4 atoms, 96 k-points): from 10 s (bands at 7 k-points) to 29 s (bands at 92 k-points) on 4 vCPUs (AMD EPYC), summing to 72 s.", "r²SCAN+SOC single point with band energies (4 atoms, 96 k-points, bands at 110 k-points): 10 s on 16 vCPUs (AMD EPYC).", "Gaussian-process model of a hybrid's correction to the bands, 3 runs: 1 to 2 s each on 4 vCPUs (AMD EPYC), summing to 5 s.", "HSE06+SOC single point with band energies, 2 runs (4 atoms, 64 k-points, light settings): 42 s (bands at 20 k-points) and 96 s (bands at 28 k-points) on 16 vCPUs (AMD EPYC).", "BoltzTraP2, band interpolation and Boltzmann transport (4 atoms, 12 bands, 245 irreducible k-points): 6 s on 4 vCPUs (AMD EPYC).", "BoltzTraP2, band interpolation and search for valleys (4 atoms, 12 bands, 245 irreducible k-points): 4 s on 4 vCPUs (AMD EPYC).", "Together these used 45 vCPU-minutes."]}}